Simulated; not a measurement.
{"formula": "LiCm2OsO6", "space_group": "P2_1/c", "property": "Mössbauer parameters", "of": {"nucleus": "189Os"}, "method": {"name": "r²SCAN", "program": "dft", "known_error": "These runs use the DFT code's usual PAW data, as the ground state did."}, "notes": ["The parameters are for atoms at rest. Velocities are for the γ ray of 36.2 keV. The coupling is eQVzz, for the ground level's tabulated quadrupole moment Q of +860 mb (Stone, IAEA, INDC(NDS)-0833, 2021).", "The hyperfine field rests on the calculated magnetic order, leaves out its orbital and dipolar parts, which can be as large, and isn't given as a value. It has hardly been tested at this nucleus, and may be several times off.", "The isomer shift is against a source of ¹⁸⁹Ir, from the density at the nucleus by a straight line that is fitted to the measured shifts of 5 sites. So few sites, none of them in an alloy, make the known error itself unsure, and three of them are complex ions, which we calculated in salts of our own choice. We haven't compared this nucleus's calculated couplings with measured ones.", "Spin–orbit coupling is left out, which can move the gradients at and beside Cm and Os. In our tests it moved some heavy elements' by next to nothing, and Bi's in Bi₂Se₃ by over half.", "The gradients are those of the magnetic state, whose order, uneven filling of the orbitals or slight distortion can give a site a gradient or an asymmetry that the structure's symmetry forbids.", "The gradient at Os depends on how its open d shell is filled, which spin–orbit coupling, left out here, can change. In our tests on four salts of Fe with nearly degenerate d orbitals, the splittings were mostly 1.6 to 3 times too large.", "The remaining notes are on the crystal's structure and ground state.", "Nearly all the compounds of Cm from which the hull is built are copies of like elements' compounds, so a missing competing phase is likelier than usual.", "The magnetic orders were compared without spin–orbit coupling, which is strong on Os, and can change which is lowest.", "r²SCAN can choose the wrong magnetic order, or give one to a crystal that really has none."], "caution": "The crystal's structure or ground state is in some doubt; see the notes after the results.", "values": {"sites": {"Os": {"isomer_shift_mm_per_s": -0.14, "quadrupole_coupling_mm_per_s": 2.36, "Vzz_1e21_V_per_m2": 3.32, "asymmetry": 0.47, "Vzz_axis": "at 82° to its shortest bond (to O)", "contact_hyperfine_field_T": null}}}, "structure": {"cell": {"a": 5.38, "b": 5.79, "c": 9.433, "beta": 125.52}, "sites": [["Li", "2a", 0, 0, 0], ["Cm", "4e", 0.267, 0.0744, 0.7486], ["Os", "2d", 0.5, 0, 0.5], ["O", "4e", 0.151, 0.0332, 0.2548], ["O", "4e", 0.2489, 0.6832, 0.049], ["O", "4e", 0.3798, 0.2102, 0.056]], "relaxed_in": "r²SCAN", "starting_structure": "a guess, made by putting other elements into another crystal's structure, with its cell estimated from like compounds, by learned potentials and a fit to DFT's volumes"}, "ground_state": {"method": "r²SCAN", "program": "dft", "energy_above_hull_meV_per_atom": 0, "magnetic_order": "ferrimagnetic"}, "notes_on_the_results": {"notes": ["At Os the calculation gives a contact hyperfine field of +100.6 T, counted as positive along the crystal's net spin moment.", "By Löwdin's projections in the DFT code, Os's d orbitals hold 5.77 electrons, and dxy + dx²−y² − (dxz + dyz)/2 − dz² is 0.00, with z along the axis of Vzz. These counts move charge from anions to cations, so they compare only between sites with like neighbours, and to about 0.03 electron. A positive imbalance makes Vzz more positive, but uneven p orbitals, which aren't counted, often outweigh it.", "The remaining notes are on the crystal's structure and ground state.", "Without a U, the gap in r²SCAN of a compound with moments on an open d shell can be several times too narrow."]}, "run_times": {"this_property": ["r²SCAN single point with electric field gradients (20 atoms, 168 k-points, spin-polarised): 2.1 min on 4 vCPUs (Intel Xeon).", "r²SCAN single point (20 atoms, 168 k-points, spin-polarised): 53 s on 16 vCPUs (Intel Xeon).", "Together these used 23 vCPU-minutes."]}}